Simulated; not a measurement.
{"formula": "C10H11CdNO8", "space_group": "P-1", "property": "relaxed structure and formation energy", "method": {"name": "r²SCAN+rVV10", "program": "dft", "known_error": "On molecular and organic crystals with hydrogen in our tests, none with a Hubbard U, it put 14 formation energies 0.1 eV per atom below their measured enthalpies, and made volumes 5% too small, on average. Its competing phases and elements may have used any of our builds. Put on one zero, their energies agreed within 0.13 meV per atom in nine of ten, but about one magnetic run in fifty ended in another state."}, "notes": ["The hull is built from a list of measured and predicted phases of these elements, in the same method. Most of those were relaxed by a learned potential and then loosely by DFT, which in a few left the potential's cell as it was.", "The formation energy leaves out zero-point energy, which matters with so much hydrogen, and in our tests those of compounds rich in N–H bonds lay 0.06 to 0.19 eV per atom below their measured enthalpies.", "An organic compound can lie far above the hull and still keep, since its bonds change only over high barriers.", "The groups are judged by their atoms' distances, and leave out bonds to metals.", "A label such as H1 counts that element's sites, in the structure's order.", "The formation energy is relative to N₂ molecules, H₂ molecules, hcp Cd, graphite and O₂ molecules.", "Our list of phases has no other structure of this formula, so none was compared.", "The gap in r²SCAN+rVV10 is typically 20 to 30% too narrow, by our tests."], "structure": {"cell": {"a": 7.086, "b": 8.455, "c": 10.92, "alpha": 102.13, "beta": 96.01, "gamma": 114.18}, "sites": [["N", "2i", 0.1026, 0.425, 0.1721], ["H", "2i", 0.0338, 0.6665, 0.8922], ["H", "2i", -0.003, 0.6194, 0.1428], ["H", "2i", 0.0334, 0.0713, 0.8566], ["H", "2i", 0.0758, 0.2779, 0.619], ["H", "2i", 0.1891, 0.8612, 0.7831], ["H", "2i", 0.2319, 0.7063, 0.2581], ["H", "2i", 0.2458, 0.1592, 0.8076], ["H", "2i", 0.2556, 0.973, 0.1048], ["H", "2i", 0.3182, 0.1276, 0.2367], ["H", "2i", 0.3684, 0.6359, 0.3979], ["H", "2i", 0.371, 0.1025, 0.4513], ["Cd", "2i", 0.36, 0.3279, 0.0819], ["C", "2i", 0.0666, 0.7702, 0.6989], ["C", "2i", 0.0726, 0.8118, 0.5821], ["C", "2i", 0.0784, 0.3081, 0.5276], ["C", "2i", 0.092, 0.3907, 0.2932], ["C", "2i", 0.1446, 0.6082, 0.1653], ["C", "2i", 0.2346, 0.47, 0.5197], ["C", "2i", 0.2444, 0.9827, 0.5756], ["C", "2i", 0.2426, 0.5111, 0.403], ["C", "2i", 0.2805, 0.6701, 0.07], ["C", "2i", 0.3931, 0.6006, 0.6381], ["O", "2i", 0.1721, 0.1769, 0.8765], ["O", "2i", 0.2241, 0.0729, 0.1481], ["O", "2i", 0.2665, 0.9833, 0.457], ["O", "2i", 0.2863, 0.8013, 0.032], ["O", "2i", 0.3549, 0.1105, 0.6696], ["O", "2i", 0.383, 0.584, 0.032], ["O", "2i", 0.3904, 0.5483, 0.738], ["O", "2i", 0.481, 0.2446, 0.3679]], "relaxed_in": "r²SCAN+rVV10", "before_relaxation": {"source": "a measured one from the Crystallography Open Database", "space_group": "P-1", "cell": {"a": 7.247, "b": 8.551, "c": 10.998, "alpha": 101.89, "beta": 95.73, "gamma": 114.78}, "sites": [["N", "2i", 0.1155, 0.4239, 0.1716], ["H", "2i", 0.01, 0.668, 0.889], ["H", "2i", 0.0228, 0.6087, 0.1434], ["H", "2i", 0.03, 0.075, 0.859], ["H", "2i", 0.0736, 0.2852, 0.6052], ["H", "2i", 0.1593, 0.8457, 0.7694], ["H", "2i", 0.2275, 0.6909, 0.2474], ["H", "2i", 0.247, 0.166, 0.818], ["H", "2i", 0.262, 0.974, 0.104], ["H", "2i", 0.32, 0.127, 0.2317], ["H", "2i", 0.3539, 0.6177, 0.3977], ["H", "2i", 0.366, 0.101, 0.462], ["Cd", "2i", 0.3663, 0.3344, 0.0866], ["C", "2i", 0.0593, 0.7665, 0.6973], ["C", "2i", 0.0679, 0.8066, 0.58], ["C", "2i", 0.0792, 0.3123, 0.5276], ["C", "2i", 0.0999, 0.3925, 0.2944], ["C", "2i", 0.1549, 0.6067, 0.1646], ["C", "2i", 0.2353, 0.4723, 0.5195], ["C", "2i", 0.2387, 0.9786, 0.5751], ["C", "2i", 0.2473, 0.5117, 0.403], ["C", "2i", 0.2834, 0.6667, 0.0661], ["C", "2i", 0.3934, 0.6016, 0.637], ["O", "2i", 0.17, 0.1747, 0.8851], ["O", "2i", 0.2352, 0.0732, 0.1455], ["O", "2i", 0.2619, 0.9801, 0.4566], ["O", "2i", 0.2807, 0.7915, 0.0253], ["O", "2i", 0.3441, 0.1046, 0.6673], ["O", "2i", 0.3896, 0.5876, 0.0321], ["O", "2i", 0.3913, 0.5466, 0.7354], ["O", "2i", 0.4835, 0.2442, 0.3683]]}}, "values": {"formation_energy_eV_per_atom": -0.66, "energy_above_hull_meV_per_atom": 134, "cohesive_energy_eV_per_atom": 4.91, "band_gap_eV": 2.96, "gap_is_direct": false, "least_direct_gap_eV": 2.97, "density_g_per_cm3": 2.25, "volume_Å3_per_atom": 9.19, "magnetic_order": "none", "covalent_groups_of_non_metals_per_formula_unit": {"C10H7NO6": 1, "H2O": 2}, "dimensions_of_bonding": 1, "is_polar": false, "nearest_neighbours_Å": {"H–O": 0.98, "N–H": 1.02, "H–C": 1.08, "C–O": 1.23, "C–C": 1.39, "Cd–O": 2.23}, "neighbours": {"N": "1 H at 1.02 Å, 2 C at 1.42 and 1.47 Å (C–N–C 118°) and 1 Cd at 2.50 Å", "H1": "1 N at 1.02 Å, facing 1 O at 1.96 Å (N–H···O 168°)", "H2, H4, H5, H6 and H10": "1 C at 1.08 to 1.10 Å", "H3, H8, H9 and H11": "1 O at 0.98 to 1.01 Å, facing 1 O at 1.58 to 1.72 Å (O–H···O 151 to 175°)", "H7": "1 O at 0.98 Å, facing 1 O at 1.81 Å (O–H···O 174°)", "Cd": "5 O at 2.23 to 2.29 Å and 1 N at 2.50 Å", "C1, C3 and C8": "1 H at 1.08 to 1.09 Å and 2 C at 1.39 Å (C–C–C 119 to 120°)", "C2 and C6": "3 C at 1.39 to 1.49 Å", "C4": "2 C at 1.39 Å and 1 N at 1.42 Å", "C5": "2 H at 1.09 and 1.10 Å (106° apart), 1 N at 1.47 Å and 1 C at 1.52 Å (N–C–C 113°)", "C7, C9 and C10": "2 O at 1.23 to 1.32 Å (123 to 125° apart) and 1 C at 1.48 to 1.52 Å", "O1 and O2": "2 H at 0.98 to 1.01 Å (106 to 108° apart) and 1 Cd at 2.28 Å", "O3": "1 H at 1.00 Å and 1 C at 1.32 Å", "O4, O5 and O8": "1 C at 1.23 to 1.27 Å", "O6": "1 C at 1.26 Å and 2 Cd at 2.27 and 2.29 Å", "O7": "1 C at 1.26 Å and 1 Cd at 2.23 Å (C–O–Cd 128°)"}, "shortest_distances_of_other_pairs_Å": {"Cd–Cd": 3.72}, "lowest_mixture_of_other_formulas": [{"formula": "H2O", "space_group": "R-3", "share_of_atoms": 0.29, "formation_energy_eV_per_atom": -1.067, "structure_is_from": "the Materials Project"}, {"formula": "(NH4)2CO3·H2O", "space_group": "Pnma", "share_of_atoms": 0.274, "formation_energy_eV_per_atom": -0.855, "structure_is_from": "OQMD"}, {"formula": "C", "share_of_atoms": 0.274}, {"formula": "CdCO3", "space_group": "R-3c", "share_of_atoms": 0.161, "formation_energy_eV_per_atom": -1.547, "structure_is_from": "the Materials Project"}], "energy_above_that_mixture_meV_per_atom": 134}, "measured": ["Measured at 150 K: a = 7.247 Å, b = 8.551 Å, c = 10.998 Å, α = 101.89°, β = 95.73° and γ = 114.78° (Rixson et al., CrystEngComm, 2022; COD 7244151). The relaxed volume is 3.7% smaller. In the measured cell, the relaxed fractional coordinates put every atom but H within 0.11 Å of its measured place, and every H within 0.24 Å. A measured place of H is often rough, above all where it was found with X-rays, which hardly see H and put it too near the atom that it is bonded to. One Cd atom's nearest N in the measured crystal lies at 2.44 Å, and in the relaxed one those two lie 2.50 Å apart. Either the calculation or the measurement may be at fault, since published coordinates are often much less sure than the cell."], "notes_on_the_results": {"notes": ["DFT reaches this structure both by itself and after a learned potential has taken the relaxation's first steps. No distortion of lower symmetry was looked for, except any that an order of spins or orbitals brings, so the crystal may be unstable against one.", "Through its 1 N and 5 O, Cd shares an edge with 1 Cd. That count leaves out C.", "The strongest bonds, judged by their lengths, form chains, and the shortest contact between those is H–O at 1.61 Å. Between atoms other than H it is O–O at 2.57 Å.", "No moments survive from a start with parallel spins.", "The band gap is indirect, from a point near k = (0.22, −0.07, 0.33) to the zone-boundary point k = (0.5, 0, 0). The least direct gap lies at the zone-boundary point k = (0.5, 0, −0.5). Here k is in the reciprocal axes of the conventional cell."]}, "run_times": {"relaxation_and_ground_state": ["The learned potential PET-MAD, first guess at the structure, which DFT may not use (62 atoms): 34 s on 4 vCPUs (Intel Xeon).", "r²SCAN+rVV10 single point, 2 runs (62 atoms, 18 k-points, spin-polarised): 17 to 18 s each on 16 vCPUs (AMD EPYC).", "r²SCAN+rVV10 relaxation, 4 runs (62 atoms): from 17 s (12 k-points, 6 steps) to 26 s (80 k-points, 2 steps) on 16 vCPUs (AMD EPYC), summing to 93 s.", "r²SCAN+rVV10 single point with band energies, 2 runs (62 atoms, 24 k-points): 18 s (bands at 30 k-points) and 31 s (bands at 94 k-points) on 16 vCPUs (AMD EPYC).", "Together these used 49 vCPU-minutes."]}}